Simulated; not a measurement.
{"formula": "Cu2Au5Al", "space_group": "Pbam", "property": "electric field gradients and quadrupole couplings", "method": {"name": "r²SCAN", "program": "dft", "known_error": "These runs use's own PAW data, which differ from the ground state's."}, "notes": ["The gradients are for atoms at rest. Vzz is the tensor's principal value of largest size. A coupling is the size of eQVzz/h, for the isotope's tabulated quadrupole moment Q (Stone, IAEA, INDC(NDS)-0833, 2021). A site's number counts its element's sites in the structure's order.", "Spin–orbit coupling is left out, which can move the gradients at and beside Au. In our tests it moved some heavy elements' by next to nothing, and Bi's in Bi₂Se₃ by over half."], "caution": "Some of these results are doubtful; see the notes after them.", "structure": {"cell": {"a": 5.548, "b": 10.971, "c": 4.113}, "sites": [["Cu", "4g", 0.1981, 0.1325, 0], ["Au", "2b", 0, 0, 0.5], ["Au", "4g", 0.2054, 0.3897, 0], ["Au", "4h", 0.0603, 0.7356, 0.5], ["Al", "2d", 0, 0.5, 0.5]], "relaxed_in": "r²SCAN", "starting_structure": "a calculated one from the Alexandria database"}, "values": {"sites": {"Cu": {"Vzz_1e21_V_per_m2": -0.82, "asymmetry": 0.75, "isotope": "63Cu", "quadrupole_coupling_size_MHz": 4.38, "highest_NQR_line_MHz": 2.38}, "Au1": {"Vzz_1e21_V_per_m2": 9.37, "asymmetry": 0.67, "Vzz_axis": "at 54° to its shortest bond (to Cu)", "isotope": "197Au", "quadrupole_coupling_size_MHz": 124, "highest_NQR_line_MHz": 66.4}, "Au2": {"Vzz_1e21_V_per_m2": -7.27, "asymmetry": 0.64, "Vzz_axis": "at 89° to its shortest bond (to Al)", "isotope": "197Au", "quadrupole_coupling_size_MHz": 96.1, "highest_NQR_line_MHz": 51.3}, "Au3": {"Vzz_1e21_V_per_m2": 7.23, "asymmetry": 0.92, "Vzz_axis": "along b (towards a neighbouring Al)", "isotope": "197Au", "quadrupole_coupling_size_MHz": 95.6, "highest_NQR_line_MHz": 54.1}, "Al": {"Vzz_1e21_V_per_m2": 0.92, "asymmetry": 0.69, "isotope": "27Al", "quadrupole_coupling_size_MHz": 3.27, "highest_NQR_line_MHz": 0.91}}}, "ground_state": {"method": "r²SCAN", "program": "dft", "energy_above_hull_meV_per_atom": 11, "magnetic_order": "none"}, "notes_on_the_results": {"notes": ["At Au1, a coarser mesh of k-points changes the gradient by 7%.", "At Au3, a coarser mesh of k-points changes the gradient by 9%.", "By Löwdin's projections in the DFT code, Au1's d orbitals hold 9.72 electrons, and dxy + dx²−y² − (dxz + dyz)/2 − dz² is +0.03, with z along the axis of Vzz; Au2's d orbitals hold 9.70 electrons, and dxy + dx²−y² − (dxz + dyz)/2 − dz² is −0.04, with z along the axis of Vzz; Au3's d orbitals hold 9.73 electrons, and dxy + dx²−y² − (dxz + dyz)/2 − dz² is +0.04, with z along the axis of Vzz. These counts move charge from anions to cations, so they compare only between sites with like neighbours, and to about 0.03 electron. A positive imbalance makes Vzz more positive, but uneven p orbitals, which aren't counted, often outweigh it.", "The gradient at Au1, Au2 and Au3 is less sure than the known error says. Those of linear gold(I) were 11 to 38% too small, and those of square-planar gold(III) up to 1.9 mm/s off, most of all where the measured one is near zero.", "At Cu and Al, a coarser mesh of k-points may change the gradient by up to a quarter, or by 0.04 × 10²¹ V/m² where it is small.", "Where the asymmetry is near 1, Vzz's sign and axis say little."]}, "run_times": {"this_property": ["r²SCAN single point with electric field gradients (16 atoms, 704 k-points): 5.6 min on 4 vCPUs (Intel Xeon).", "r²SCAN single point with electric field gradients on a coarser k-mesh as a check (16 atoms, 378 k-points): 2.1 min on 4 vCPUs (Intel Xeon).", "r²SCAN single point (16 atoms, 378 k-points): 41 s on 16 vCPUs (Intel Xeon).", "Together these used 42 vCPU-minutes."]}}